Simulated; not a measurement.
{"formula": "Nb3Cr2Ru", "space_group": "P4/mmm", "property": "plasma frequency and Fermi velocity", "method": {"name": "r²SCAN", "program": "The DFT code and BoltzTraP2 26.3.1", "known_error": "In our tests on 28 metals, its plasma frequencies missed the measured ones by 13% in the median and were mostly too high, most of all in the magnets Fe and FeSn, at 1.7 and 2.6 times the measured."}, "notes": ["BoltzTraP2 interpolated the bands from 1360 irreducible k-points. The sums over the Fermi surface are at 300 K, without spin–orbit coupling. The plasma frequency is Drude's, unscreened. All electrons are taken to have one mean free path λ, which isn't calculated. Correlations that make electrons heavier are left out.", "These are the figures of the magnetic order that is given, and can change much with that order.", "The remaining notes are on the crystal's structure and ground state.", "r²SCAN puts the magnetic metals Cr, Fe and Co too low in energy beside many of their compounds, so one that has been made can seem unstable, most of all where that element is among its competing phases.", "r²SCAN can give a metal moments that are too large, or that the real one lacks, and can choose the wrong order."], "structure": {"cell": {"a": 3.111, "c": 9.38}, "sites": [["Nb", "1a", 0, 0, 0], ["Nb", "2g", 0, 0, 0.3262], ["Cr", "2h", 0.5, 0.5, 0.1667], ["Ru", "1d", 0.5, 0.5, 0.5]], "relaxed_in": "r²SCAN", "starting_structure": "a guess, made by putting other elements into a known structure and scaling its cell"}, "values": {"plasma_frequency_eV": 5.09, "rms_fermi_velocity_1e5_m_per_s": 5.58, "resistivity_times_mean_free_path_1e-16_ohm_m2": 11.7, "lowest_plasma_frequency_eV": 4.5, "highest_plasma_frequency_eV": 5.36, "resistivity_times_mean_free_path_along_best_axis_1e-16_ohm_m2": 10.5, "resistivity_times_mean_free_path_along_worst_axis_1e-16_ohm_m2": 15.2, "spin_polarisation_of_current_percent": -12}, "ground_state": {"method": "r²SCAN", "program": "dft", "energy_above_hull_meV_per_atom": 111, "magnetic_order": "ferromagnetic"}, "notes_on_the_results": {"notes": ["The plasma frequency is 5.36 eV in the ab plane and 4.50 along c, with a root mean square of 5.09.", "The resistivity times λ is 10.5 × 10⁻¹⁶ Ω m² in the ab plane and 15.2 along c, with a harmonic mean of 11.7.", "The mean plasma frequency is 3.38 eV for the majority spin and 3.81 eV for the minority spin, which add in squares. In these sums the two spins have 0.15 and 0.33 states per eV and atom, with root-mean-square velocities of 6.68 and 5.02 × 10⁵ m/s. With one relaxation time, the current's spin polarisation is 12%, in favour of the minority spin."]}, "run_times": {"this_property": ["r²SCAN single point with band energies (6 atoms, 968 k-points, bands at 90 k-points, spin-polarised): 24 s on 4 vCPUs (AMD EPYC).", "r²SCAN single point with band energies, 7 runs (6 atoms, 968 k-points, spin-polarised): from 12 s to 17 s (both of those: bands at 320 k-points) on 16 vCPUs (AMD EPYC), summing to 1.7 min.", "BoltzTraP2, band interpolation and Boltzmann transport, 4 runs (6 atoms, 13 bands): from 11 s (90 irreducible k-points) to 26 s (1,360 irreducible k-points) on 4 vCPUs (AMD EPYC), summing to 63 s.", "Together these used 32 vCPU-minutes."]}}